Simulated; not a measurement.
{"film": "amorphous InGaZnO₄", "defect": "an oxygen vacancy", "series": "Oxygen vacancies in amorphous InGaZnO₄, from site to site", "method": "Plane-wave PAW DFT in our DFT code, at the one k-point (¼, ¼, ¼) and at the film's own fixed lattice. r²SCAN found the structures, with the middle of a smooth cutoff at 330 eV in the searches and then at 540 eV. HSE06, DD-PBE0 and HISS are single points at those structures, at 510 eV. DD-PBE0 has 1/ε∞ = 0.276 of exact exchange, by the film's calculated ε∞, and HISS is a double range-separated hybrid. An even number of electrons was relaxed without spin, and then tested for a lower magnetic state in r²SCAN, but in the hybrids only at saddles with a narrow gap. \"HSE06, relaxed\" is no single point, but has each structure converged again in HSE06. At each charge DFT relaxed starting structures about the site, and for a full shell that stayed there a learned potential proposed more. The lowest form at the site was taken, which needn't be the lowest in the cell. Where hops were searched, it then settled, step by step, into any lower minimum that it reaches with its electrons kept, either over less than 0.2 eV or, if that minimum is no hop away, by a way no higher than its lowest hop. Values are for the settled form unless they say otherwise. A vacancy lies at that O site of the perfect film which is left over when all O are matched to those by the least movement, so it can move while trapped electrons stay on some of the same metals. An ionised one often settles at another site, and its main level then includes that move. Annealing, which wasn't done, would let an ionised one find lower sites and the glass close up further about it, and so raise its levels. A formation energy has the Fermi level at the conduction edge, counts O from ½O₂ and H from ½H₂ at rest, and has Kumagai and Oba's correction for a charge's images. A level (q/q′) is the Fermi level at which those charges tie. Levels are counted from the same method's conduction edge in the perfect cell, with its atoms at rest, so a negative one is in the gap and a positive one in the band. That edge is at Γ, from a 2×2×2 mesh. Electrons that spread over more than a quarter of the atoms are the band's, and give no value. Atoms' shares and charges, lengths and harmonic wavenumbers are r²SCAN's. A free energy adds the ideal gas and three modes for each atom that comes or goes, and no other change in the film's vibrations or edges. To see whether the glass itself had relaxed, each full shell's form was undone, with any missing O put back in the best of up to 25 holes. A form one hop away wasn't, and may include such a gain. It's the end of one of the lowest few hops, and others may end lower. In, Ga and Zn count as bonded to O within 2.65, 2.35 and 2.5 Å, and to H within 2.45, 2.2 and 2.25. A bond to O is broken or made if it passes that by 0.15 Å on both sides. Coordinates are in Å from the O, the vacant site, the H or the middle of two H.", "film's_making": "The film is modelled by 8 cubic, periodic and stoichiometric cells of 168 atoms, with no surface and no hydrogen of their own. A learned potential cooled each from a melt, at 10 K/ps from 1,900 to 700 K, at no pressure. r²SCAN relaxed the cells to zero pressure, though a cube keeps a shear stress of about 1 GPa, and aged them: it put a vacancy (neutral, and +2) or a proton at each O, or a hydride beside each metal atom, relaxed, undid that and relaxed again, and kept any form that was over 0.04 eV lower with no O–O or metal–metal bond. A wider search can still find lower ones. A sputtered or ALD film isn't made so, and its structure may differ.", "known_errors": "At 34 sites r²SCAN's search was repeated with twice the effort and another seed. Of their 60 forms, 49 kept their energy within 0.05 eV. Seven came out lower, by up to 0.4 eV (about 30% of r²SCAN's gap), and four higher, by up to 0.75. Forms in five compositions were relaxed again in cells eight times as large, in r²SCAN at the lower cutoff and with no new search. Some bare vacancies then gave their electrons to the band, and fell by 0.4 to 1.5 eV (30% of r²SCAN's gap or more), so the small cell can hold forms that a film wouldn't. They were all three neutral ones whose filled level lay within 0.3 eV of the conduction edge, three of 13 from there to 0.7, and seven of nine at +1 within 0.6, but none of 13 deeper forms. With electrons kept at the defect, 39 levels moved by 0.05 eV (root mean square; 4% of that gap), and 81 formation energies by 0.06, but 20 others, in which more than five atoms move over 0.5 Å, by 0.18 (15%). At the same structures, 16 r²SCAN levels differed in VASP by 0.04 eV, and 40 formation energies by 0.07 (root mean squares; 3 and 5% of the gap). From each method's conduction edge, 29 levels lay on average 0.57 eV higher in r²SCAN than in the RPA with G₀W₀'s edge, and 0.40 higher in HSE06 (19 and 14% of G₀W₀'s gap). DD-PBE0's and HISS's differed from the RPA's by 2 and 5% of it (root mean squares), though their gaps are 17% wider. Where the ionised vacancy barely stays at its site, how far it settles depends on the search. ", "lab_check": "We found no measured thermodynamic level or formation energy of this defect in an amorphous film, so those and their trends with composition are unchecked. In crystalline ZnO, each method makes the vacancy deep, with no stable +1 charge, as is observed. Its filled level's depth there was 32% (1.0 eV) less than its absorption peak's energy in HSE06, which misses our bar of 0.8 eV, and 9 to 11% less in DD-PBE0 and HISS. With no bar set, 53 neutral vacancies' filled levels in amorphous InGaZnO₄ were compared with the mean optical depths of states in two sorts of transistor, which were put down to vacancies only by comparison with DFT. On average HSE06's were 17 and 31% too shallow, DD-PBE0's 36 and 13% too deep, and HISS's within 15%. HSE06's gap of amorphous InGaZnO₄ is 21% under measured ones, and DD-PBE0's and HISS's are 8 to 9% over.", "cell": {"atoms": "In24 Ga24 Zn24 O96", "side_Å": 12.93, "film's_density_g/cm³": 5.84}, "site": "cell 2, site 136 (GaZn2), an O that was chosen at random, apart from its cell's others", "that_O_in_the_perfect_film": {"its_metals_(and_how_many_O_each_has)": "Ga at 1.83 Å (4 O), Zn at 1.93 Å (4 O), Zn at 1.96 Å (4 O)", "Bader_charge_e": -1.29, "electron's_potential_energy_over_the_mean_at_O_eV": 0.13, "atoms_within_3.5_Å_xyz": "O 0.00 0.00 0.00; Ga 0.55 -0.22 -1.73; Zn 0.73 -1.44 1.06; Zn -1.72 0.61 0.72; O 1.42 -1.90 -1.74; O -0.40 -2.96 0.06; O 1.98 0.83 -2.27; O -0.70 -0.39 -3.04; O -3.03 -0.86 -0.35; O 0.61 2.61 1.87; O -1.88 0.91 2.60; O 0.61 -1.49 2.95; Zn -2.15 -2.43 -1.00; O -2.95 1.82 -0.26; O 2.73 -1.93 1.01"}, "cell's_gap_eV": {"r²SCAN": 1.43, "HSE06": 2.58, "DD-PBE0": 3.53, "HISS": 3.49, "HSE06, relaxed": 2.64}, "calculated_static_permittivity_in_the_correction": 13.1, "charges": [{"charge": "+2", "starting_structures": "28, of which 4 went to another place or bonding", "film's_change": {"furthest_move": "Zn by 2.18 Å", "move_over_0.5_Å": "3 Zn, 2 Ga and 9 O", "bonds_broken": "1 Ga–O and 4 Zn–O", "bonds_made": "1 In–O, 4 Ga–O and 6 Zn–O"}, "atoms_within_3.5_Å_xyz": "Zn 1.70 -1.30 0.75; O 1.70 -1.68 -1.20; O -0.60 -2.87 -0.02; Zn -2.71 0.45 1.12; O 2.62 0.18 1.90; O 0.59 2.68 1.86; O -3.20 -0.87 -0.40; O -0.14 -0.67 -3.27; Ga 1.64 -0.77 -2.82; O -1.88 0.85 2.77; Zn -2.27 -2.43 -1.02", "formation_energy_eV": {"r²SCAN": 2.44, "HSE06": 2.8, "DD-PBE0": 3.6, "HISS": 3.8, "HSE06, relaxed": 2.88}, "of_which_the_images'_correction_in_r²SCAN_eV": 0.27}, {"charge": "+1", "starting_structures": "3, of which 1 gave electrons to the conduction band", "trapped_electrons": {"of_the_highest_filled_level": "Zn with 2 O has 36% (and gains 0.48 e), Zn with 4 O has 13% (and gains 0.17 e)", "closest_of_those_metals": "Zn–Zn at 2.74 Å, against 3.21 in the perfect film"}, "film's_change": {"furthest_move": "Ga by 1.76 Å", "move_over_0.5_Å": "2 Ga, 5 Zn and 8 O", "bonds_broken": "5 Zn–O", "bonds_made": "1 In–O, 2 Ga–O and 3 Zn–O"}, "trapped_electrons'_Kohn–Sham_level_eV": {"r²SCAN": -0.5, "HSE06": -1.02, "DD-PBE0": -1.88, "HISS": -1.55, "HSE06, relaxed": -1.04}, "formation_energy_eV": {"r²SCAN": 3.29, "HSE06": 3.5, "DD-PBE0": 3.91, "HISS": 4.1, "HSE06, relaxed": 3.53}, "of_which_the_images'_correction_in_r²SCAN_eV": 0.06}, {"charge": "0", "starting_structures": "22, of which 3 gave electrons to the conduction band", "trapped_electrons": {"of_the_highest_filled_level": "Zn with 2 O has 31% (and gains 0.76 e), Zn with 3 O has 19% (and gains 0.39 e)", "closest_of_those_metals": "Zn–Zn at 2.44 Å, against 3.21 in the perfect film"}, "film's_change": {"furthest_move": "Ga by 1.78 Å", "move_over_0.5_Å": "2 Ga, 5 Zn and 9 O", "bonds_broken": "5 Zn–O", "bonds_made": "1 In–O, 2 Ga–O and 3 Zn–O"}, "atoms_within_3.5_Å_xyz": "Zn -0.31 -1.24 1.25; Zn -2.10 0.42 1.12; O -0.58 -2.89 -0.04; O 0.71 2.57 1.77; O 1.90 -2.03 -1.65; O -0.11 -0.66 -3.37; O 0.94 -2.09 2.57; O -2.99 1.71 -0.14", "trapped_electrons'_Kohn–Sham_level_eV": {"r²SCAN": -0.22, "HSE06": -0.67, "DD-PBE0": -1.49, "HISS": -1.06, "HSE06, relaxed": -0.85}, "formation_energy_eV": {"r²SCAN": 3.41, "HSE06": 3.41, "DD-PBE0": 3.42, "HISS": 3.7, "HSE06, relaxed": 3.39}}], "level_(+2/0)_from_the_conduction_edge_eV": {"r²SCAN": 0.48, "HSE06": 0.31, "DD-PBE0": -0.09, "HISS": -0.05, "HSE06, relaxed": 0.26}, "stable_charge_at_the_conduction_edge,_before_any_hop": {"r²SCAN": "+2", "HSE06": "+2", "DD-PBE0": "0", "HISS": "0", "HSE06, relaxed": "+2"}, "those_methods_agree_on_it": false, "levels_with_every_charge_at_the_chosen_site_eV": {"(+2/+1)": {"r²SCAN": 0.85, "HSE06": 0.71, "DD-PBE0": 0.3, "HISS": 0.3, "HSE06, relaxed": 0.64}, "(+1/0)": {"r²SCAN": 0.11, "HSE06": -0.09, "DD-PBE0": -0.48, "HISS": -0.4, "HSE06, relaxed": -0.13}}, "correlation_energy_U_there,_the_second_electron's_level_less_the_first's_eV": {"r²SCAN": -0.74, "HSE06": -0.8, "DD-PBE0": -0.79, "HISS": -0.69, "HSE06, relaxed": -0.78}, "notes": ["At charge +2, the film doesn't go back once the defect is undone, but in r²SCAN stays 0.12 eV over where it began.", "At charge +1, in r²SCAN, the highest filled level lies over the conduction edge or within 0.6 eV of it, so in a larger cell the band may take its electrons.", "At charge 0, in r²SCAN, the highest filled level lies over the conduction edge or within 0.3 eV of it, so in a larger cell the band may take its electrons.", "At charge 0, the film doesn't go back once the defect is undone, but in r²SCAN stays 0.44 eV over where it began."], "note_on_the_runs": "A run of rough relaxations has up to four, with the time of all and the steps of the longest.", "run_times": ["rough r²SCAN relaxations of a search, in our DFT code, 15 runs (167 to 168 atoms): 65 to 1,068 s each on 4 vCPUs (AMD EPYC).", "relaxations with a learned potential, and not DFT, 2 runs (167 atoms): 6 s each on one shared H100.", "rough r²SCAN relaxations of a search, in our DFT code, 16 runs (167 to 168 atoms): 69 to 770 s each on 8 vCPUs (AMD EPYC).", "r²SCAN relaxation and single point, in our DFT code, 6 runs (167 to 168 atoms): 148 to 606 s each on 8 vCPUs (AMD EPYC).", "single points in HSE06, DD-PBE0, HISS, with the search for lower states, in our DFT code, 3 runs (167 atoms): 37 to 93 s each on one H200.", "HSE06 relaxation and single point, in our DFT code, 3 runs (167 to 168 atoms): 25 to 45 s each on one H200.", "HSE06 relaxation and single point, in our DFT code (167 atoms): 25 s on one H100.", "the molecule O₂ in each method, in our DFT code (2 atoms): 231 s on 8 vCPUs (AMD EPYC).", "r²SCAN force constants by finite differences, in our DFT code (168 atoms): 248 s on 8 vCPUs (AMD EPYC).", "single points in HSE06, DD-PBE0, HISS, with the search for lower states, in our DFT code (168 atoms): 45 s on one H100.", "single points in r²SCAN, HSE06, DD-PBE0, HISS, with the search for lower states, in our DFT code (168 atoms): 114 s on one H200.", "single points in HSE06, with the search for lower states, in our DFT code (168 atoms): 34 s on one H200."]}